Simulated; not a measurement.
{"material": "amorphous SiO₂/largely crystalline HfO₂ with an oxide layer of 50% B and 50% Mg", "family": "dipole layers between amorphous silica and largely crystalline hafnia", "design": {"dopant": "Mg", "codopant": "B", "share": 50}, "added_cations_1e14_per_cm2": {"B": 3.63, "Mg": 3.63}, "method": "Learned potentials made this structure. NEP89 quenched the two films, and PET-MAD relaxed them, and then, with every mass set to 25 u, melted the middle of the stack at 5000 K, held it at 3200 K for 4.5 ps, cooled it to 1400 K in 9 ps and then to 100 K, and relaxed it. r²SCAN at 500 eV (PAW, Γ point, dipole correction) then relaxed it for up to 12 steps, towards 0.12 eV/Å. Atoms tagged 0 stayed where the potentials put them, and those tagged 2 moved as one body. The undoped stacks' and crystalline oxides' values were calculated beforehand in the DFT code, with the same PAW files. A threshold shift is the vacuum step of a blank, which is the same stack with a layer of HfO₂, less this stack's.", "check_against_measurements": "This method missed its check: for six elements, differences between mean shifts were 0.32 V off, where 0.25 was allowed and predicting no change gives 0.44. That supports a large change's direction, and not its size. The other quantities are unchecked.", "limits": "There is no silicon channel, gate metal or fixed charge, and the layer was put at the interface by hand. The potentials have no explicit long-range electrostatics. PET-MAD's energies favour large dipoles more than r²SCAN's do, so it probably exaggerates differences between layers. The slab's free faces can set its gap. The melt's height is fixed by an assumed volume for each oxide, which the added thickness mostly repeats.", "note": "This is one small glass. Its step scatters from glass to glass by 0.6 to 1.2 V, depending on the layer, so only the mean of many is a prediction. A state's shares are as the DFT code divides it among the atoms, and another division would give other shares.", "zero_of_the_shifts": "The blank only adds HfO₂ to HfO₂, which should shift nothing, yet its vacuum step lies 0.26 ± 0.05 V from that of the stack with no layer, for an unknown cause. So the zero of these shifts is unsure by about that much, and those from the blank were mostly more negative than the measured ones. This layer's mean shift is negative from the blank and positive from the stack with no layer, so the calculation doesn't show which way it moves a threshold.", "threshold_shift_of_all_cells_V": {"mean": -0.23, "standard_error": 0.079, "cells": 127, "mean_from_the_stack_with_no_layer": 0.039}, "r2SCAN": {"vacuum_step_hafnia_less_silica_eV": -2.357, "slab_gap_eV": 3.444, "highest_filled_state_shares": {"Si": 0.04, "O": 0.95, "Hf": 0.0, "Mg": 0.01, "B": 0.0}, "lowest_empty_state_shares": {"Si": 0.0, "O": 0.4, "Hf": 0.59, "Mg": 0.0, "B": 0.0}, "threshold_shift_V": 0.757, "largest_force_left_eV_per_angstrom": 0.052, "dopants": {"B": {"effective_coordination_number": 2.97, "oxygen_bond_angstrom": 1.373, "share_of_its_oxygens_on_Si": 0.4, "share_of_its_oxygens_on_Hf": 0.4}, "Mg": {"effective_coordination_number": 4.37, "oxygen_bond_angstrom": 2.051, "share_of_its_oxygens_on_Si": 0.5, "share_of_its_oxygens_on_Hf": 0.56}}, "Si_O_Si_bridges": 41, "oxygens_on_one_Si": 14, "O_O_bonds": 0}, "structure_from_the_learned_potentials": {"cell_angstrom": [10.5, 10.5, 28.0], "elements": "Si Si Si Si O Si O O O O O O O O Si O Si O O O O Si Si O Si O Si Si O Si O Si O O Si O O Si Si O Si O O O Si O Si O O O O O O O O Si O O O Si O O O O O O Si O O O Si O O O O Hf Hf Hf O O Hf O Hf O Hf O O Hf O O Hf Hf O O Hf Hf O O Hf Hf O O O O Hf O O Hf O Hf O O Hf O O O O O O O Hf O O O O Hf Hf O O O O O Hf Hf O O O O O O O O Hf Hf O Mg Mg Mg B O O B O B Mg O B O O O O O", "tags": "101101010100101010011001100100000010100100011100110111110010110101011110122222222111122111122121111111221112212121212212111211212211122212122222111111111111111111", "positions_angstrom": [[5.753, 9.319, 14.59], [0.029, 0.477, 6.084], [5.9, 1.077, 10.611], [1.39, 1.059, 9.72], [0.359, 4.674, 5.444], [9.997, 3.36, 10.505], [9.82, 3.483, 7.466], [7.259, 0.589, 11.387], [0.684, 6.24, 7.654], [7.434, 8.361, 11.553], [0.181, 1.954, 5.432], [3.672, 9.9, 7.736], [10.423, 7.249, 10.135], [10.15, 7.222, 5.455], [4.933, 3.658, 9.352], [7.643, 7.976, 5.533], [10.354, 6.02, 9.083], [6.54, 6.491, 7.331], [8.519, 3.264, 5.164], [3.004, 8.967, 10.19], [2.399, 5.108, 17.185], [5.299, 6.483, 8.343], [2.772, 0.63, 7.134], [4.857, 1.444, 11.795], [8.241, 9.805, 11.154], [7.267, 3.893, 7.386], [9.726, 9.904, 8.604], [3.49, 2.273, 11.566], [4.418, 3.445, 7.835], [9.18, 8.419, 5.96], [9.658, 9.838, 5.284], [4.358, 3.107, 6.264], [4.987, 6.878, 5.252], [2.139, 1.494, 8.362], [9.321, 3.628, 13.54], [1.559, 10.446, 6.292], [5.793, 8.336, 13.289], [0.732, 6.16, 6.024], [6.57, 6.749, 5.743], [5.146, 7.939, 9.008], [3.713, 6.039, 5.915], [9.44, 8.628, 7.579], [3.912, 6.239, 7.519], [6.002, 2.467, 9.729], [4.203, 9.271, 9.201], [0.819, 7.527, 12.806], [8.556, 4.02, 8.341], [9.779, 0.637, 7.528], [5.286, 10.4, 9.712], [10.494, 3.39, 14.652], [2.232, 6.563, 5.522], [0.155, 2.012, 9.978], [5.457, 5.217, 9.403], [9.621, 9.518, 11.892], [8.53, 3.331, 9.793], [1.352, 7.104, 14.235], [7.074, 5.351, 5.093], [8.817, 5.601, 8.664], [8.865, 5.168, 13.286], [9.993, 3.36, 5.855], [0.311, 4.68, 9.991], [2.351, 1.228, 11.016], [3.708, 4.437, 5.567], [0.642, 10.062, 9.484], [3.584, 1.677, 6.176], [9.854, 3.181, 12.097], [7.146, 3.866, 5.761], [3.726, 3.442, 10.449], [3.02, 6.932, 14.306], [8.452, 9.88, 9.549], [3.157, 8.01, 15.502], [5.812, 2.971, 5.531], [2.573, 10.457, 17.49], [0.727, 6.712, 22.855], [7.731, 6.712, 22.848], [4.23, 0.093, 21.377], [5.98, 2.757, 22.477], [7.73, 0.095, 21.379], [5.98, 4.228, 21.085], [9.482, 6.756, 20.892], [9.479, 2.757, 22.484], [0.578, 0.662, 15.819], [4.366, 9.493, 17.886], [7.709, 3.216, 19.032], [0.694, 9.642, 17.298], [5.981, 6.756, 20.892], [9.481, 4.228, 21.093], [6.49, 1.907, 15.204], [4.31, 0.405, 19.322], [4.195, 5.481, 19.302], [7.592, 9.79, 17.231], [7.73, 5.343, 21.374], [7.726, 3.905, 22.905], [0.752, 5.706, 19.329], [0.73, 5.345, 21.38], [7.725, 4.639, 17.335], [6.44, 3.027, 16.897], [7.779, 6.038, 19.041], [0.632, 4.466, 16.42], [2.414, 1.774, 18.686], [1.081, 8.018, 18.417], [3.492, 7.602, 17.012], [2.477, 1.508, 20.895], [2.479, 9.481, 21.093], [9.498, 2.142, 18.896], [0.368, 0.394, 18.852], [0.813, 2.899, 19.138], [0.728, 0.095, 21.38], [5.982, 1.505, 20.894], [5.751, 6.77, 18.836], [2.476, 6.759, 20.896], [9.467, 3.134, 17.068], [4.23, 5.344, 21.376], [4.073, 8.053, 19.262], [4.232, 6.71, 22.85], [6.897, 8.862, 15.597], [9.479, 9.479, 21.088], [4.231, 3.902, 22.903], [4.141, 2.779, 18.419], [5.981, 9.477, 21.088], [6.012, 1.884, 18.693], [7.781, 0.536, 19.02], [5.854, 5.481, 17.321], [0.729, 1.462, 22.855], [9.658, 5.642, 17.281], [9.766, 6.945, 18.758], [2.48, 2.757, 22.48], [1.527, 8.422, 15.425], [7.728, 9.154, 22.905], [0.727, 9.155, 22.906], [9.298, 8.726, 17.586], [5.734, 0.502, 17.164], [2.566, 6.565, 18.708], [2.479, 8.007, 22.482], [4.23, 9.152, 22.904], [0.73, 3.905, 22.907], [6.259, 8.568, 18.138], [7.73, 1.462, 22.854], [8.07, 0.831, 16.052], [4.229, 1.46, 22.849], [2.48, 4.23, 21.091], [9.479, 1.508, 20.898], [5.98, 8.006, 22.477], [9.479, 8.006, 22.478], [3.2, 2.893, 13.032], [9.552, 1.871, 15.522], [4.31, 4.158, 16.992], [9.504, 7.486, 12.027], [1.694, 1.507, 15.748], [4.519, 2.83, 15.069], [2.57, 1.427, 14.725], [3.474, 2.397, 14.29], [8.094, 2.707, 14.159], [6.983, 7.938, 12.781], [1.267, 8.559, 10.86], [1.801, 2.515, 16.697], [8.108, 5.922, 14.178], [0.648, 5.907, 15.009], [5.863, 0.36, 14.191], [7.901, 7.169, 13.495], [4.26, 9.185, 15.314], [7.762, 5.491, 15.378]]}, "structure_after_r2SCAN": {"cell_angstrom": [10.5, 10.5, 28.0], "elements": "Si Si Si Si O Si O O O O O O O O Si O Si O O O O Si Si O Si O Si Si O Si O Si O O Si O O Si Si O Si O O O Si O Si O O O O O O O O Si O O O Si O O O O O O Si O O O Si O O O O Hf Hf Hf O O Hf O Hf O Hf O O Hf O O Hf Hf O O Hf Hf O O Hf Hf O O O O Hf O O Hf O Hf O O Hf O O O O O O O Hf O O O O Hf Hf O O O O O Hf Hf O O O O O O O O Hf Hf O Mg Mg Mg B O O B O B Mg O B O O O O O", "tags": "101101010100101010011001100100000010100100011100110111110010110101011110122222222111122111122121111111221112212121212212111211212211122212122222111111111111111111", "positions_angstrom": [[5.761, 9.85, 14.451], [0.029, 0.477, 6.084], [5.858, 1.143, 10.577], [1.368, 1.083, 9.72], [0.359, 4.674, 5.444], [10.022, 3.423, 10.467], [9.82, 3.483, 7.466], [7.216, 0.701, 11.357], [0.684, 6.24, 7.654], [7.28, 8.482, 11.382], [0.181, 1.954, 5.432], [3.672, 9.9, 7.736], [10.407, 7.282, 10.103], [10.15, 7.222, 5.455], [4.922, 3.699, 9.33], [7.643, 7.976, 5.533], [10.347, 6.043, 9.058], [6.54, 6.491, 7.331], [8.519, 3.264, 5.164], [3.064, 9.032, 10.199], [2.385, 5.656, 17.066], [5.299, 6.483, 8.343], [2.772, 0.63, 7.134], [4.772, 1.48, 11.726], [8.151, 9.899, 11.089], [7.267, 3.893, 7.386], [9.726, 9.904, 8.604], [3.445, 2.361, 11.502], [4.418, 3.445, 7.835], [9.18, 8.419, 5.96], [9.658, 9.838, 5.284], [4.358, 3.107, 6.264], [4.987, 6.878, 5.252], [2.139, 1.494, 8.362], [9.355, 4.07, 13.421], [1.559, 10.446, 6.292], [5.759, 8.86, 13.166], [0.732, 6.16, 6.024], [6.57, 6.749, 5.743], [5.155, 7.95, 8.994], [3.713, 6.039, 5.915], [9.44, 8.628, 7.579], [3.912, 6.239, 7.519], [6.0, 2.539, 9.733], [4.245, 9.3, 9.182], [0.862, 7.815, 12.659], [8.556, 4.02, 8.341], [9.779, 0.637, 7.528], [5.32, 10.447, 9.657], [10.51, 3.911, 14.556], [2.232, 6.563, 5.522], [0.131, 2.033, 9.996], [5.463, 5.24, 9.409], [9.462, 9.602, 11.916], [8.536, 3.358, 9.804], [1.385, 7.56, 14.127], [7.074, 5.351, 5.093], [8.817, 5.601, 8.664], [8.919, 5.622, 13.104], [9.993, 3.36, 5.855], [0.356, 4.708, 9.923], [2.294, 1.299, 11.035], [3.708, 4.437, 5.567], [0.631, 10.074, 9.502], [3.584, 1.677, 6.176], [9.907, 3.435, 12.067], [7.146, 3.866, 5.761], [3.671, 3.489, 10.359], [3.052, 7.398, 14.219], [8.426, 9.971, 9.502], [3.163, 8.548, 15.348], [5.812, 2.971, 5.531], [2.53, 11.037, 17.376], [0.689, 7.349, 22.706], [7.693, 7.348, 22.699], [4.192, 0.73, 21.228], [5.942, 3.394, 22.329], [7.692, 0.732, 21.23], [5.942, 4.865, 20.936], [9.444, 7.393, 20.743], [9.441, 3.394, 22.335], [0.555, 1.202, 15.719], [4.323, 10.076, 17.744], [7.683, 3.794, 18.909], [0.656, 10.215, 17.193], [5.943, 7.392, 20.743], [9.442, 4.865, 20.945], [6.484, 2.442, 15.114], [4.284, 1.013, 19.17], [4.174, 6.09, 19.16], [7.563, 10.348, 17.106], [7.692, 5.98, 21.226], [7.688, 4.542, 22.756], [0.719, 6.298, 19.183], [0.692, 5.982, 21.231], [7.696, 5.194, 17.218], [6.391, 3.598, 16.789], [7.742, 6.628, 18.918], [0.608, 4.982, 16.335], [2.391, 2.376, 18.537], [1.058, 8.576, 18.242], [3.467, 8.17, 16.874], [2.438, 2.145, 20.746], [2.441, 10.118, 20.945], [9.458, 2.712, 18.745], [0.346, 0.972, 18.746], [0.771, 3.504, 18.94], [0.69, 0.732, 21.232], [5.944, 2.142, 20.746], [5.724, 7.364, 18.684], [2.438, 7.396, 20.748], [9.425, 3.681, 16.928], [4.192, 5.98, 21.227], [4.032, 8.657, 19.119], [4.194, 7.347, 22.702], [6.899, 9.401, 15.474], [9.441, 10.116, 20.94], [4.193, 4.539, 22.754], [4.108, 3.384, 18.282], [5.943, 10.114, 20.939], [5.973, 2.466, 18.552], [7.737, 1.116, 18.9], [5.845, 6.079, 17.16], [0.691, 2.099, 22.706], [9.605, 6.205, 17.152], [9.729, 7.52, 18.605], [2.442, 3.394, 22.332], [1.538, 8.947, 15.227], [7.69, 9.79, 22.756], [0.689, 9.792, 22.757], [9.268, 9.308, 17.482], [5.715, 1.08, 17.017], [2.533, 7.141, 18.55], [2.44, 8.644, 22.333], [4.192, 9.789, 22.756], [0.692, 4.542, 22.759], [6.214, 9.165, 18.013], [7.692, 2.099, 22.705], [8.069, 1.399, 15.99], [4.191, 2.097, 22.701], [2.442, 4.866, 20.943], [9.441, 2.145, 20.749], [5.942, 8.642, 22.329], [9.441, 8.643, 22.329], [3.236, 3.153, 12.898], [9.54, 2.391, 15.389], [4.304, 4.736, 16.827], [9.482, 7.595, 11.961], [1.695, 2.009, 15.643], [4.517, 3.324, 14.94], [2.623, 1.824, 14.687], [3.501, 2.784, 14.191], [8.096, 3.206, 14.039], [6.867, 8.257, 12.665], [1.349, 8.528, 10.782], [1.791, 3.066, 16.541], [8.069, 6.281, 14.028], [0.638, 6.426, 14.947], [5.893, 0.898, 14.096], [7.721, 7.498, 13.45], [4.265, 9.722, 15.175], [7.765, 5.781, 15.209]]}, "run_times": ["melt and quench of 2 cells with the learned potential PET-MAD, 64 runs (162 atoms): 2,674 to 4,575 s each on 4 vCPUs (AMD EPYC, Intel Xeon).", "r²SCAN relaxation, 128 runs (162 atoms): 99 to 1,332 s each on 16 vCPUs (AMD EPYC, Intel Xeon).", "HSE06 single point, 4 runs (162 atoms): 365 to 832 s each on 16 vCPUs (AMD EPYC, Intel Xeon)."]}